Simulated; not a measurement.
{"formula": "C15H11NO4", "space_group": "P-1", "property": "Bader charges", "method": {"name": "r²SCAN+rVV10, with Bader's analysis of the density", "program": "our DFT code", "known_error": "In our tests on over 100 crystals, our DFT code's and VASP's mean charges of an element differed by 0.01 e in the median, and by about 0.3 e at most, in perchlorates, where our DFT code's match a calculation with all the electrons."}, "notes": ["Sites are numbered by element in the order of the structure's list, and are given only where an element's atoms differ by 0.05 e or more.", "A Bader charge is not an oxidation state: in a salt it's usually smaller, and in an alloy it also counts how the atoms share the space.", "Our own script averages the atoms' charges, and gives any maximum of the density on a bond between two like atoms of a non-metal or metalloid to those atoms.", "The remaining notes are on the crystal's structure and ground state.", "The gap in r²SCAN+rVV10 is typically 20 to 30% too narrow, by our tests."], "values": {"mean_charges_e": {"C": 0.29, "H": 0.19, "O": -1.25, "N": -1.38}, "charges_of_unlike_sites_e": {"C1": 1.7, "C2": 0.41, "C3": -0.04, "C4": 0.01, "C5": -0.03, "C6": -0.01, "C7": 0.59, "C8": 1.77, "C9": -0.02, "C10": -0.01, "C11": -0.01, "C12": -0.02, "C13": 0.02, "C14": -0.02, "C15": -0.02, "H1": 0.56, "H2": 0.05, "H3": 0.08, "H4": 0.09, "H5": 0.08, "H6": 0.2, "H7": 0.66, "H8": 0.09, "H9": 0.13, "H10": 0.04, "H11": 0.09}, "mean_basin_volumes_Å3": {"C": 9.9, "H": 5.2, "O": 16.6, "N": 13.2}}, "structure": {"cell": {"a": 5.564, "b": 10.028, "c": 10.742, "alpha": 73.59, "beta": 84.48, "gamma": 85.85}, "sites": [["C", "2i", 0.0046, 0.1527, 0.3816], ["C", "2i", 0.025, 0.8133, 0.1372], ["C", "2i", 0.0245, 0.3153, 0.0163], ["C", "2i", 0.104, 0.2844, 0.8989], ["C", "2i", 0.1728, 0.7471, 0.9076], ["C", "2i", 0.2241, 0.8775, 0.0593], ["C", "2i", 0.2359, 0.2045, 0.6719], ["C", "2i", 0.2667, 0.0979, 0.3567], ["C", "2i", 0.297, 0.8445, 0.9449], ["C", "2i", 0.2962, 0.5434, 0.3583], ["C", "2i", 0.307, 0.3469, 0.8141], ["C", "2i", 0.365, 0.4967, 0.2481], ["C", "2i", 0.3745, 0.3027, 0.7007], ["C", "2i", 0.4246, 0.6433, 0.3842], ["C", "2i", 0.4424, 0.4487, 0.8374], ["H", "2i", 0.0581, 0.9163, 0.2778], ["H", "2i", 0.1188, 0.3895, 0.0475], ["H", "2i", 0.144, 0.4975, 0.4227], ["H", "2i", 0.2323, 0.7208, 0.8182], ["H", "2i", 0.2646, 0.4148, 0.2329], ["H", "2i", 0.2795, 0.1715, 0.5843], ["H", "2i", 0.3356, 0.8941, 0.6145], ["H", "2i", 0.3157, 0.9521, 0.0914], ["H", "2i", 0.3749, 0.6806, 0.469], ["H", "2i", 0.394, 0.4863, 0.9219], ["H", "2i", 0.4481, 0.8942, 0.8817], ["O", "2i", 0.0408, 0.7319, 0.6033], ["O", "2i", 0.1543, 0.9365, 0.6197], ["O", "2i", 0.2985, 0.0005, 0.3048], ["O", "2i", 0.4268, 0.1609, 0.3899], ["N", "2i", 0.0476, 0.1524, 0.7486]], "relaxed_in": "r²SCAN+rVV10", "starting_structure": "a measured one from the Crystallography Open Database"}, "ground_state": {"method": "r²SCAN+rVV10", "program": "our DFT code", "energy_above_hull_meV_per_atom": 184, "magnetic_order": "none"}, "notes_on_the_results": {"notes": ["The remaining notes are on the crystal's structure and ground state.", "Its volume ends 5% smaller than in the measured structure from which it began. The calculation leaves out thermal and zero-point expansion."]}, "run_times": {"this_property": ["Our DFT code, r²SCAN+rVV10 single point with Bader charges (62 atoms, 72 k-points): 19 s on 16 vCPUs (AMD EPYC)."]}}